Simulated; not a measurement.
{"formula": "Au5Bi", "space_group": "Cmmm", "property": "Mössbauer parameters", "of": {"nucleus": "197Au"}, "method": {"name": "r²SCAN", "program": "dft", "known_error": "Those of linear gold(I) were 11 to 38% too small, and those of square-planar gold(III) up to 1.9 mm/s off, most of all where the measured one is near zero."}, "notes": ["Spin–orbit coupling is left out, which can move the gradients at and beside Au and Bi. In our tests it moved some heavy elements' by next to nothing, and Bi's in Bi₂Se₃ by over half.", "Where the asymmetry is near 1, the signs and Vzz's axis say little."], "caution": "Some of these results are doubtful; see the notes after them.", "values": {"sites": {"Au1": {"isomer_shift_mm_per_s": null, "quadrupole_splitting_mm_per_s": -0.72, "Vzz_1e21_V_per_m2": -6.08, "asymmetry": 0.86, "Vzz_axis": "along b"}, "Au2": {"isomer_shift_mm_per_s": null, "quadrupole_splitting_mm_per_s": -0.48, "Vzz_1e21_V_per_m2": -4.56, "asymmetry": 0.01, "Vzz_axis": "along a"}, "Au3": {"isomer_shift_mm_per_s": null, "quadrupole_splitting_mm_per_s": -0.52, "Vzz_1e21_V_per_m2": -4.79, "asymmetry": 0.37, "Vzz_axis": "along c"}}}, "structure": {"cell": {"a": 4.464, "b": 12.425, "c": 4.212}, "sites": [["Au", "2a", 0, 0, 0], ["Au", "4i", 0, 0.324, 0], ["Au", "4j", 0, 0.1692, 0.5], ["Bi", "2c", 0.5, 0, 0.5]], "relaxed_in": "r²SCAN", "starting_structure": "a calculated one from the Alexandria database"}, "ground_state": {"method": "r²SCAN", "program": "dft", "energy_above_hull_meV_per_atom": 89, "magnetic_order": "none"}, "notes_on_the_results": {"notes": ["The parameters are for atoms at rest. Velocities are for the γ ray of 77.3 keV. The splitting has the sign of eQVzz, for the ground level's tabulated quadrupole moment Q of +547 mb (Stone, IAEA, INDC(NDS)-0833, 2021). A site's number counts its element's sites in the structure's order.", "At Au1 the isomer shift comes out as +0.18 mm/s.", "At Au2 the isomer shift comes out as −0.10 mm/s.", "At Au2, a coarser mesh of k-points changes the quadrupole splitting by 0.03 mm/s.", "At Au3 the isomer shift comes out as −0.26 mm/s.", "By Löwdin's projections in the DFT code, Au1's d orbitals hold 9.76 electrons, and dxy + dx²−y² − (dxz + dyz)/2 − dz² is −0.02, with z along the axis of Vzz; Au2's d orbitals hold 9.77 electrons, and dxy + dx²−y² − (dxz + dyz)/2 − dz² is −0.03, with z along the axis of Vzz; Au3's d orbitals hold 9.77 electrons, and dxy + dx²−y² − (dxz + dyz)/2 − dz² is −0.01, with z along the axis of Vzz. These counts move charge from anions to cations, so they compare only between sites with like neighbours, and to about 0.03 electron. A positive imbalance makes Vzz more positive, but uneven p orbitals, which aren't counted, often outweigh it.", "The isomer shift is against a source in Pt, from the density at the nucleus by a straight line that is fitted to the measured shifts of 12 sites. It misses those by nearly a fifth of their range, so the shift isn't given as a value."]}, "run_times": {"this_property": ["r²SCAN single point with electric field gradients (6 atoms, 3,600 k-points): 2.0 min on 4 vCPUs (Intel Xeon).", "r²SCAN single point with electric field gradients on a coarser k-mesh as a check (6 atoms, 1,500 k-points): 49 s on 4 vCPUs (Intel Xeon).", "r²SCAN single point (6 atoms, 768 k-points): 24 s on 4 vCPUs (AMD EPYC).", "Together these used 13 vCPU-minutes."]}}